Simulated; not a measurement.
{"formula": "Pd2ZrGa", "space_group": "Fm-3m", "property": "relaxed structure and ground state", "method": {"name": "r²SCAN0", "program": "dft", "in_general": "The crystal is relaxed with density functional theory in a plane-wave PAW code, using r²SCAN0, a hybrid of r²SCAN with a quarter of exact exchange, with spin. DFT starts from a learned potential's guess (PET-MAD or PET-OMat) where that lies near the starting structure, and from the starting structure too where the guess goes far. A few collinear magnetic orders are tried wherever a moment survives, and the relaxation keeps the starting symmetry unless such an order lowers it. All this is at 0 K, for perfectly ordered crystals, without zero-point energy, spin–orbit coupling, a Hubbard U or long-range dispersion forces. Here r²SCAN relaxes each crystal first and searches its magnetic orders. r²SCAN0 then relaxes it again on a coarser k-mesh, and its energy is corrected to the usual mesh by the change that r²SCAN shows between the two. In HSE06, where we tested it, that leaves an error of about 2 meV per atom in an insulator, and up to 20 in a metal. Where both functionals give a crystal no moments and a gap of over 0.15 eV, and r²SCAN shows that the coarser mesh displaces its structure, that is corrected in the same way."}, "notes": ["r²SCAN0 began from r²SCAN's result, and ran on a coarser k-mesh. Its energy is corrected to the usual mesh by the change that r²SCAN shows between the two, which in a metal leaves it uncertain by 5 to 20 meV per atom."], "values": {"volume_Å3_per_atom": 16.27, "density_g_per_cm3": 9.54, "formation_energy_eV_per_atom": -0.895, "band_gap_eV": 0.0, "magnetic_order": "none"}, "structure": {"cell": {"a": 6.385}, "sites": [["Pd", "8c", 0.25, 0.25, 0.25], ["Zr", "4a", 0, 0, 0], ["Ga", "4b", 0.5, 0.5, 0.5]], "relaxed_in": "r²SCAN0", "starting_structure": "a calculated one from the Materials Cloud three-dimensional crystals database, as copied in the data set Massive Atomic Diversity", "before_relaxation": {"space_group": "Fm-3m", "cell": {"a": 6.366}, "sites": [["Pd", "8c", 0.25, 0.25, 0.25], ["Zr", "4a", 0, 0, 0], ["Ga", "4b", 0.5, 0.5, 0.5]]}}, "notes_on_the_results": {"notes": ["Relaxed Pd₂ZrGa: space group Fm-3m, 4 atoms in the primitive cell, 16.27 Å³ per atom, 9.54 g/cm³", "Neighbours: Pd has 4 Zr at 2.76 Å, 4 Ga at 2.76 Å and 6 Pd at 3.19 Å. Zr has 8 Pd at 2.76 Å and 6 Ga at 3.19 Å. Ga has 8 Pd at 2.76 Å and 6 Zr at 3.19 Å.", "Formation energy: −0.895 eV per atom, from fcc Pd (space group Fm-3m, ferromagnetic in the lowest state that our search found in r²SCAN0, unlike the real metal), ω-Zr (space group P6/mmm; r²SCAN0 puts this form 18 meV per atom lower than hcp Zr) and α-Ga (space group Cmce).", "Magnetism: no moments. No lower state with moments came from a search in r²SCAN, or from a start with high spins in r²SCAN0.", "r²SCAN had relaxed the crystal to 16.47 Å³ per atom.", "Band gap (r²SCAN0): none, so it is a metal."]}, "run_times": {"this_calculation": ["r²SCAN single point, 9 runs: from 3 s (4 atoms, 7×7×7 k-mesh) to 14 s (8 atoms, 256 k-points, spin-polarised, light settings) on 4 vCPUs (AMD EPYC), summing to 63 s.", "r²SCAN relaxation, 2 runs (4 atoms): 7 s (8×8×8 k-mesh, 5 steps) and 13 s (15×15×15 k-mesh, 4 steps) on 4 vCPUs (AMD EPYC).", "r²SCAN0 single point, 3 runs (4 atoms, 7×7×7 k-mesh): from 17 s to 2.1 min (spin-polarised) on 16 vCPUs, summing to 4.0 min.", "r²SCAN0 relaxation (4 atoms, 7×7×7 k-mesh, 4 steps): 1.9 min on 16 vCPUs (AMD EPYC).", "Together these used 1.7 vCPU-hours."]}}